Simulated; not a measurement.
{"formula": "FeRu5Al4", "space_group": "P4/mmm", "property": "Bader charges", "method": {"name": "r²SCAN, with Bader's analysis of the density", "program": "our DFT code", "known_error": "In our tests on over 100 crystals, our DFT code's and VASP's mean charges of an element differed by 0.01 e in the median, and by about 0.3 e at most, in perchlorates, where our DFT code's match a calculation with all the electrons."}, "notes": ["Sites are numbered by element in the order of the structure's list, and are given only where an element's atoms differ by 0.05 e or more.", "A Bader charge is not an oxidation state: in a salt it's usually smaller, and in an alloy it also counts how the atoms share the space.", "Our own script averages the atoms' charges, and gives any maximum of the density on a bond between two like atoms of a non-metal or metalloid to those atoms.", "Electrons between the atoms, as in an electride, count as an atom's unless the density has a maximum there.", "The remaining notes are on the crystal's structure and ground state.", "r²SCAN puts the magnetic metals Cr, Fe and Co too low in energy beside many of their compounds, so one that has been made can seem unstable, most of all where that element is among its competing phases.", "r²SCAN can give a metal moments that are too large, or that the real one lacks, and can choose the wrong order."], "structure": {"cell": {"a": 2.973, "c": 14.917}, "sites": [["Fe", "1a", 0, 0, 0], ["Ru", "1d", 0.5, 0.5, 0.5], ["Ru", "2h", 0.5, 0.5, 0.0976], ["Ru", "2h", 0.5, 0.5, 0.2994], ["Al", "2g", 0, 0, 0.2014], ["Al", "2g", 0, 0, 0.4]], "relaxed_in": "r²SCAN", "starting_structure": "a calculated one from the Alexandria database"}, "values": {"mean_charges_e": {"Fe": 0.56, "Ru": -1.76, "Al": 2.06}, "charges_of_unlike_sites_e": {"Ru1": -2.1, "Ru2": -1.23, "Ru3": -2.12}, "mean_basin_volumes_Å3": {"Fe": 10.0, "Ru": 20.4, "Al": 5.0}}, "ground_state": {"method": "r²SCAN", "program": "our DFT code", "energy_above_hull_meV_per_atom": 25, "magnetic_order": "antiferromagnetic"}, "run_times": {"this_property": ["Our DFT code, r²SCAN single point with Bader charges (40 atoms, 180 k-points, spin-polarised): 92 s on 16 vCPUs (AMD EPYC)."]}}